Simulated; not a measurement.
{"formula": "Ce2SiO4Se", "space_group": "Pbcm", "property": "Bader charges", "method": {"name": "r²SCAN+U (U = 1 eV on Ce), with Bader's analysis of the density", "program": "our DFT code", "known_error": "In our tests on over 100 crystals, our DFT code's and VASP's mean charges of an element differed by 0.01 e in the median, and by about 0.3 e at most, in perchlorates, where our DFT code's match a calculation with all the electrons."}, "notes": ["A Bader charge is not an oxidation state: in a salt it's usually smaller, and in an alloy it also counts how the atoms share the space.", "Our own script averages the atoms' charges, and gives any maximum of the density on a bond between two like atoms of a non-metal or metalloid to those atoms.", "The remaining notes are on the crystal's structure and ground state.", "In our tests on UO₂, CeO₂ and CeF₃, the gap in r²SCAN+U was about 1 to 3 eV too narrow (against the measured gaps in Chen and Kaltsoyannis, J. Phys. Chem. C 126, 11426, 2022; Lukens et al., Chemical Science, 2023; and Itoh et al., Journal of Luminescence, 2009).", "r²SCAN+U can choose the wrong magnetic order, or give one to a crystal that really has none."], "caution": "The crystal's structure or ground state is in some doubt; see the notes after the results.", "structure": {"cell": {"a": 6.251, "b": 7.281, "c": 11.154}, "sites": [["Ce", "4c", 0.106, 0.25, 0], ["Ce", "4d", 0.3741, 0.5357, 0.25], ["Si", "4c", 0.611, 0.25, 0], ["O", "8e", 0.2329, 0.5775, 0.0325], ["O", "8e", 0.4515, 0.2324, 0.6162], ["Se", "4d", 0.0797, 0.8956, 0.25]], "relaxed_in": "r²SCAN+U (U = 1 eV on Ce)", "starting_structure": "a measured one from the Crystallography Open Database"}, "values": {"mean_charges_e": {"Ce": 2.13, "Si": 3.3, "O": -1.57, "Se": -1.25}, "mean_basin_volumes_Å3": {"Ce": 18.1, "Si": 2.8, "O": 13.8, "Se": 32.7}}, "ground_state": {"method": "r²SCAN+U", "program": "our DFT code", "energy_above_hull_meV_per_atom": 0, "magnetic_order": "ferromagnetic", "kind_of_order_is_decided_in_this_method": false}, "notes_on_the_results": {"notes": ["The remaining notes are on the crystal's structure and ground state.", "The magnetic order is undecided, since the lowest states are too close to rank with confidence.", "An order of the f orbitals shifts atoms by up to 0.06 Å, which is averaged out in the structure that is given."]}, "run_times": {"this_property": ["Our DFT code, r²SCAN+U single point with Bader charges (32 atoms, 72 k-points, spin-polarised): 4.6 min on 16 vCPUs (AMD EPYC)."]}}